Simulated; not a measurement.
{"formula": "KLiMn(CO3)(PO4)", "space_group": "P2_1", "property": "Bader charges", "method": {"name": "r²SCAN+U (U = 1.7 eV on Mn), with Bader's analysis of the density", "program": "our DFT code", "known_error": "In our tests on over 100 crystals, our DFT code's and VASP's mean charges of an element differed by 0.01 e in the median, and by about 0.3 e at most, in perchlorates, where our DFT code's match a calculation with all the electrons."}, "notes": ["Sites are numbered by element in the order of the structure's list, and are given only where an element's atoms differ by 0.05 e or more.", "A Bader charge is not an oxidation state: in a salt it's usually smaller, and in an alloy it also counts how the atoms share the space.", "Our own script averages the atoms' charges, and gives any maximum of the density on a bond between two like atoms of a non-metal or metalloid to those atoms.", "The remaining notes are on the crystal's structure and ground state.", "In our tests on oxides, the gap in r²SCAN with a U missed measured ones by 0.5 eV on average, and was about as often too wide as too narrow.", "r²SCAN+U can choose the wrong magnetic order, or give one to a crystal that really has none."], "structure": {"cell": {"a": 5.064, "b": 6.146, "c": 10.355, "beta": 91.43}, "sites": [["K", "2a", 0.1984, 0, 0.2289], ["Li", "2a", 0.179, 0.5337, 0.0709], ["Mn", "2a", 0.2276, 0.0909, 0.632], ["C", "2a", 0.2641, 0.1768, 0.9031], ["P", "2a", 0.3183, 0.5956, 0.5589], ["O", "2a", 0.1065, 0.1012, 0.8097], ["O", "2a", 0.1427, 0.2399, 0.0039], ["O", "2a", 0.1645, 0.6006, 0.4323], ["O", "2a", 0.2601, 0.399, 0.6475], ["O", "2a", 0.26, 0.7865, 0.6513], ["O", "2a", 0.381, 0.0931, 0.4671], ["O", "2a", 0.4903, 0.6837, 0.1102]], "relaxed_in": "r²SCAN+U (U = 1.7 eV on Mn)", "starting_structure": "a calculated one from the Alexandria database"}, "values": {"mean_charges_e": {"K": 0.89, "Li": 0.91, "Mn": 1.92, "C": 2.36, "P": 3.88, "O": -1.42}, "charges_of_unlike_sites_e": {"O1": -1.26, "O2": -1.36, "O3": -1.55, "O4": -1.48, "O5": -1.47, "O6": -1.47, "O7": -1.36}, "mean_basin_volumes_Å3": {"K": 20.1, "Li": 3.4, "Mn": 9.1, "C": 3.5, "P": 2.8, "O": 16.6}}, "ground_state": {"method": "r²SCAN+U", "program": "our DFT code", "energy_above_hull_meV_per_atom": 14, "magnetic_order": "antiferromagnetic"}, "notes_on_the_results": {"notes": ["The basins leave out 4% of the cell, where the density is under 0.001 electrons per bohr³."]}, "run_times": {"this_property": ["Our DFT code, r²SCAN+U single point with Bader charges (48 atoms, 60 k-points, spin-polarised): 1.9 min on 16 vCPUs (AMD EPYC)."]}}